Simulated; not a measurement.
{"formula": "NaS3", "space_group": "P2_1/c", "property": "refractive index and optical absorption", "method": {"name": "r²SCAN by independent particles, moved to HSE06's gap, without excitons, local fields, phonons or spin–orbit coupling", "program": "dft", "known_error": "In our tests on 54 crystals with direct gaps over 1.2 eV, it missed the refractive index measured below the gap by 3% on average, while Abbe numbers were about a quarter too high, and absorption near the edge was often only half the measured."}, "notes": ["Local fields, which are strong in a molecule or a molecular ion, would lower the index most along its bonds, and can halve the birefringence.", "The onsets share the error of HSE06's gap. In our tests on 150 semiconductors to which it gave 1 to 4 eV, HSE06 missed the measured gap by 0.3 eV on average, and was up to about 1 eV too narrow in ionic ones."], "structure": {"cell": {"a": 5.733, "b": 12.084, "c": 5.725, "beta": 100.47}, "sites": [["Na", "4e", 0.0075, 0.1254, 0.2565], ["S", "4e", 0.0472, 0.126, 0.7624], ["S", "4e", 0.408, 0.1238, 0.8626], ["S", "4e", 0.5, 0.1013, 0.2076]], "relaxed_in": "r²SCAN", "starting_structure": "a guess, made by putting other elements into another crystal's structure, and relaxing or resizing it with learned potentials"}, "values": {"refractive_index_at_long_wavelengths": 2.43, "electronic_permittivity": 5.96, "refractive_index_at_589_nm": 3.05, "refractive_index_at_589_nm_by_polarisation": {"at 30° from c": 2.32, "along b": 3.64, "at 41° from a": 3.2}, "birefringence_at_long_wavelengths": 0.564, "birefringence_at_589_nm": 1.318, "abbe_number": null, "onset_of_direct_absorption_at_1_per_μm_eV": 1.44, "onset_above_band_gap_eV": 0.06, "onset_of_direct_absorption_at_10_per_μm_eV": 1.84, "direct_absorption_at_589_nm_per_μm": 24, "efficiency_of_an_ideal_solar_cell_0.5_μm_thick_by_direct_absorption_percent": 31.2}, "ground_state": {"method": "r²SCAN", "program": "dft", "energy_above_hull_meV_per_atom": 2, "magnetic_order": "none"}, "notes_on_the_results": {"notes": ["Every transition is moved up by 0.42 eV, which makes the least direct gap 1.38 eV, as in HSE06. That is also its band gap.", "The transition across r²SCAN's least direct gap, at Γ, is weak: its Kane energy 2|p|²/m is 0.43 eV, as a mean over polarisations. The first transition at that point whose mean Kane energy is 1 eV or more lies 1.95 eV higher.", "Some polarisation reaches 1 per μm at 1.38 eV, and at 1.83 eV all of them do, a spread of 0.45 eV. The first polarisation lies at 43° from a and the last at 33° from c, 90° apart.", "Up to 8 eV, the mean ε₂, smoothed by 0.1 eV, has peaks of 8.4 at 2.2 eV, 3.4 at 3.3 eV and 3.0 at 5.1 eV.", "Light of 589 nm lies above the direct gap, so the index there is the real part of a complex one, which we haven't tested and which can change fast with the wavelength. The mean index doesn't rise from 656 nm to 486, where it is 3.09 and 1.59, so it has no Abbe number.", "The mean indices, the absorption, its onsets and the efficiency are from n and k averaged over the three principal polarisations, whose permittivities are the eigenvalues of the complex tensor. The electronic permittivity is the mean of those eigenvalues in the static limit, and so needn't be the mean index squared. At 589 nm the three polarisations have indices of 2.32, 3.20 and 3.64, and coefficients 4πk/λ of 4.6, 22 and 44 per μm. The onsets that are given for single polarisations are for linear ones, which needn't be these. Where the polarisations differ much, a real film or powder can be far from their mean, depending on its grains' size and orientation.", "Sunlight (AM1.5G) offers 33.8 mA/cm² above the band gap of 1.38 eV, of which a film 500 nm thick on a mirror, with no reflection at its front, absorbs 31.4. With only the radiative loss of a perfect absorber with that gap, a film's efficiency would be 31.2%.", "The remaining notes are on the crystal's structure and ground state.", "The crystal's relaxation began in space group Pc with 16 atoms in the primitive cell, and ended within 0.03 Å of the higher symmetry of space group P2_1/c.", "At its size, the gap in r²SCAN is typically 20 to 40% too narrow, by our tests, and can be under half the real one."]}, "run_times": {"this_property": ["HSE06 single point with band energies (16 atoms, 48 k-points, bands at 3 k-points): 36 s on 32 vCPUs (Intel Xeon).", "r²SCAN single point with independent-particle optics (16 atoms, 96 k-points, 48-point k-mesh for the optics, 126 bands, k·p interpolation between the k-points): 36 s on 16 vCPUs (Intel Xeon).", "r²SCAN single point with independent-particle optics (16 atoms, 96 k-points, 1 k-point for the optics, 24 empty bands): 24 s on 16 vCPUs (Intel Xeon).", "Together these used 35 vCPU-minutes."]}}